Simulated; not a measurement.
{"formula": "Li2BiIrO6", "space_group": "R3", "property": "refractive index and optical absorption", "method": {"name": "r²SCAN by independent particles, moved to HSE06's gap, without excitons, local fields, phonons or spin–orbit coupling", "program": "dft", "known_error": "Our tests don't cover a spectrum that fails its checks."}, "notes": ["Coordinates of k are in the reciprocal axes of the conventional cell.", "The remaining notes are on the crystal's structure and ground state.", "The magnetic orders were compared without spin–orbit coupling, which is strong on Ir, and can change which is lowest.", "r²SCAN can choose the wrong magnetic order, or give one to a crystal that really has none."], "caution": "Some of these results are doubtful; see the notes after them.", "structure": {"cell": {"a": 5.206, "c": 13.912}, "sites": [["Li", "3a", 0, 0, 0], ["Li", "3a", 0, 0, 0.498], ["Bi", "3a", 0, 0, 0.2147], ["Ir", "3a", 0, 0, 0.7057], ["O", "9b", 0.0183, 0.3244, 0.7753], ["O", "9b", 0.0165, 0.7185, 0.616]], "relaxed_in": "r²SCAN", "starting_structure": "a calculated one from the Alexandria database"}, "values": {"refractive_index_at_589_nm": null, "onset_of_direct_absorption_at_1_per_μm_eV": null}, "ground_state": {"method": "r²SCAN", "program": "dft", "energy_above_hull_meV_per_atom": 43, "magnetic_order": "ferromagnetic"}, "notes_on_the_results": {"notes": ["The unshifted direct gap is under 0.15 eV. The dipoles grow as one over that gap, and a shift doesn't shrink them, so the absorption near the edge can be far too high. So none of the figures in these notes is given as a value.", "Optical spectrum by independent particles, in the DFT code with r²SCAN, without excitons, local fields, phonons or spin–orbit coupling. Every transition is moved up by 0.25 eV, which makes the least direct gap 0.40 eV, as in HSE06. The band gap in HSE06 is 0.28 eV, and without phonons nothing is absorbed between the two.", "The transition across r²SCAN's least direct gap, at a point near k = (0.27, −0.08, 0.11), is weak: its Kane energy 2|p|²/m is 0.33 eV, as a mean over polarisations (0.17 across c and 0.64 along c). No transition at that point up to 3.0 eV higher has a mean Kane energy of 1 eV.", "Averaged over polarisations, absorption reaches 1 per μm (10⁴ cm⁻¹) at 0.40 eV, which is 0.12 eV above the band gap of 0.28 eV, and 10 per μm at 0.50 eV. At 589 nm (2.10 eV) it is 37 per μm.", "Up to 7 eV, the mean ε₂, smoothed by 0.1 eV, has peaks of 32 at 0.7 eV, 12 at 1.8 eV, 3.6 at 4.8 eV and 6.1 at 6.7 eV.", "With the ions held, the mean permittivity is 27.42 in the static limit, for a long-wave index of 5.24 and a birefringence of 0.633. At 589 nm the mean refractive index is 2.66 (2.70 across c and 2.58 along c), with a birefringence of 0.114. That photon's energy lies above the direct gap, so the index there is the real part of a complex one, and can change fast with the wavelength. The mean index doesn't rise from 656 nm to 486, where it is 2.43 and 1.86, so it has no Abbe number.", "Sunlight (AM1.5G) offers 69.0 mA/cm² above the band gap of 0.28 eV, of which a film 500 nm thick on a mirror, with no reflection at its front, absorbs 67.0 by direct transitions. With only the radiative loss of a perfect absorber with that gap, the film's efficiency would be 4.0%.", "The shift exceeds the gap that it corrects, so the strength of the absorption near the edge is uncertain. In a magnet one shift for all transitions is crude, and those within an ion's own shell, which colour many such crystals, are missing. With Bi, spin–orbit coupling could lower the edge by anything from almost nothing to about 1.2 eV, and no value from this spectrum is corrected for that. If p, d or f levels of Bi and Ir form a band edge, spin–orbit coupling mixes them, which can brighten a weak or forbidden transition, though not one that parity forbids.", "HSE06 can hold up moments and open a false gap in a compound of a 4d or 5d metal that is really a metal, as many ruthenates and molybdates are.", "The remaining notes are on the crystal's structure and ground state.", "Without a U, the gap in r²SCAN of a compound with moments on an open d shell can be several times too narrow."]}, "run_times": {"this_property": ["HSE06 single point with band energies, 4 runs (10 atoms, 4×4×4 k-mesh, spin-polarised): from 24 s (bands at 14 k-points) to 54 s (bands at 15 k-points) on 16 vCPUs, summing to 2.6 min.", "PBEsol+U single point, 6 runs (10 atoms, 3×3×3 k-mesh, spin-polarised): 7 to 12 s each on 4 vCPUs (Intel Xeon), summing to 56 s.", "PBEsol+U search for the lowest filling of the orbitals (10 atoms, 3×3×3 k-mesh, spin-polarised, light settings): 64 s on 4 vCPUs (Intel Xeon).", "r²SCAN single point with independent-particle optics (10 atoms, 7×7×7 k-mesh, 70 bands, k·p interpolation between the k-points, spin-polarised): 99 s on 4 vCPUs (Intel Xeon).", "r²SCAN single point with independent-particle optics (10 atoms, 7×7×7 k-mesh, 1 k-point for the optics, 17 empty bands, spin-polarised): 76 s on 4 vCPUs (Intel Xeon).", "Together these used 62 vCPU-minutes."]}}